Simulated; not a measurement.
{"formula": "Ti3TaIn2", "space_group": "P4/mmm", "property": "relaxed structure and formation energy", "method": {"name": "r²SCAN", "program": "dft", "known_error": "On alloys and other crystals with few anions or none in our tests, it missed measured formation enthalpies by 0.05 eV per atom and volumes by 1.5% on average. Its competing phases and elements may have used one too. Put on one zero, their energies agreed within 0.13 meV per atom in nine of ten, but about one magnetic run in fifty ended in another state."}, "notes": ["A learned potential took the relaxation's first steps, and DFT finished it. No distortion of lower symmetry was looked for, except any that an order of spins or orbitals brings, so the crystal may be unstable against one.", "The values with spin–orbit coupling rest on a further run, with no atom moved and the spins started along c. All the others leave it out.", "The hull is built from a list of measured and predicted phases of these elements, in the same method. Most of those were relaxed by a learned potential and then loosely by DFT, which in a few left the potential's cell as it was.", "In our tests the cohesive energies of 22 transition metals missed by 0.4 eV per atom on average, and a compound carries its elements' errors in proportion.", "The states at the Fermi level are averaged over about 0.1 eV.", "A label such as Ti1 counts that element's sites, in the structure's order.", "The formation energy is relative to ω-Ti (lower in r²SCAN than its usual form), bcc Ta and tetragonal In.", "Our list of phases has no other structure of this formula, so none was compared."], "caution": "Some of these results are doubtful; see the notes after them.", "structure": {"cell": {"a": 3.312, "c": 10.168}, "sites": [["Ti", "1a", 0, 0, 0], ["Ti", "2g", 0, 0, 0.3512], ["Ta", "1d", 0.5, 0.5, 0.5], ["In", "2h", 0.5, 0.5, 0.1777]], "relaxed_in": "r²SCAN", "before_relaxation": {"source": "a calculated one from the Alexandria database", "space_group": "P4/mmm", "cell": {"a": 3.32, "c": 10.205}, "sites": [["Ti", "1a", 0, 0, 0], ["Ti", "2g", 0, 0, 0.3533], ["Ta", "1d", 0.5, 0.5, 0.5], ["In", "2h", 0.5, 0.5, 0.1778]]}}, "values": {"formation_energy_eV_per_atom": -0.194, "energy_above_hull_meV_per_atom": 14, "cohesive_energy_eV_per_atom": 4.66, "band_gap_eV": 0.0, "states_at_fermi_level_per_eV_per_atom": 0.41, "unenhanced_sommerfeld_coefficient_mJ_per_K2_per_mol_of_atoms": 0.97, "density_g_per_cm3": 8.25, "volume_Å3_per_atom": 18.59, "magnetic_order": "antiferromagnetic", "kind_of_order_is_decided_in_this_method": true, "net_moment_μB_per_formula_unit": 0.0, "formation_energy_with_spin_orbit_eV_per_atom": -0.197, "band_gap_with_spin_orbit_eV": 0.0, "states_at_fermi_level_with_spin_orbit_per_eV_per_atom": 0.45, "dimensions_of_bonding": 3, "is_polar": false, "nearest_neighbours_Å": {"Ti–Ta": 2.79, "Ti–In": 2.93}, "neighbours": {"Ti1": "8 In at 2.96 Å and 4 Ti at 3.31 Å", "Ti2": "4 Ta at 2.79 Å, 4 In at 2.93 Å and 5 Ti (1 at 3.03 and 4 at 3.31 Å)", "Ta": "8 Ti at 2.79 Å, 2 In at 3.28 Å and 4 Ta at 3.31 Å", "In": "8 Ti (4 at 2.93 and 4 at 2.96 Å), 1 Ta at 3.28 Å and 4 In at 3.31 Å"}, "lowest_mixture_of_other_formulas": [{"formula": "Ti2TaIn", "space_group": "P4/mmm", "share_of_atoms": 0.667, "formation_energy_eV_per_atom": -0.18, "structure_is_from": "OQMD"}, {"formula": "TiIn", "space_group": "P4/mmm", "share_of_atoms": 0.333, "formation_energy_eV_per_atom": -0.263, "structure_is_from": "the Materials Project"}], "energy_above_that_mixture_meV_per_atom": 14}, "notes_on_the_results": {"notes": ["The relaxed crystal is itself among the listed phases, one from Alexandria.", "Only some starts reach its moments, and DFT often gives such a metal moments that the real one lacks, so this one's may not be real."]}, "run_times": {"relaxation_and_ground_state": ["The learned potential PET-MAD, first guess at the structure, which DFT may not use (6 atoms): 19 s on 4 vCPUs (AMD EPYC).", "r²SCAN single point, 13 runs: from 7 s (6 atoms, 288 k-points, light settings) to 35 s (12 atoms, 144 k-points, spin-polarised, light settings) on 4 vCPUs (AMD EPYC), summing to 4.0 min.", "r²SCAN single point (12 atoms, 512 k-points, spin-polarised): 23 s on 16 vCPUs (AMD EPYC).", "r²SCAN relaxation, 3 runs (spin-polarised): from 14 s (6 atoms, 324 k-points, 6 steps) to 19 s (12 atoms, 243 k-points, 4 steps) on 16 vCPUs (AMD EPYC), summing to 49 s.", "r²SCAN relaxation (6 atoms, 324 k-points, 4 steps): 10 s on 4 vCPUs (AMD EPYC).", "r²SCAN single point with band energies (12 atoms, 512 k-points, bands at 127 k-points, spin-polarised): 41 s on 16 vCPUs (AMD EPYC).", "r²SCAN single point with density of states (12 atoms, 72 k-points, 576-point k-mesh for the density of states, spin-polarised): 13 s on 16 vCPUs (AMD EPYC).", "r²SCAN+SOC single point with density of states (12 atoms, 72 k-points, 576-point k-mesh for the density of states): 2.6 min on 16 vCPUs (AMD EPYC).", "Together these used 93 vCPU-minutes."]}}